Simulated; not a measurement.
{"series": "added H, on bare Ru(0001)", "what_changes": "the coverage", "about": "These values are gathered from the members' own records, and the series may have further members that aren't given here. A pair of members is compared in the methods that have both. The methods disagree on it if two put it in opposite orders, each by more than any stated margin, and it's otherwise too close to tell if one is within that margin. Signs are counted likewise. A percentage is null where the mean size is within the margin. Agreement between methods doesn't show that they're right.", "quantities": [{"quantity": "the mean energy of 1/2 H₂(g) → H(surface), in eV", "methods_and_checks": ["r²SCAN+rVV10, on the lowest structures that a search on learned potentials and DFT's relaxations found. A mean or a change counts from the starting surface. RPBE and rev-vdW-DF2 are single points on the r²SCAN+rVV10 structures and lattice, and of those only rev-vdW-DF2 has dispersion. The cell keeps the untreated lattice, so a modified layer can be strained. Energies have no zero-point, thermal or spin–orbit terms, and none is a barrier. Against measurements, r²SCAN+rVV10 overbound atoms on metals by a mean 12% of their bonds (28% for halogens), where RPBE erred by 5%, and its shifts of levels were off by 38%. Both missed our marks."], "members": [{"member": "1.3 per nm², or 1/12 for each (1×1) cell of the unreconstructed face", "note": "The added atoms lie on the surface, and break none of its back bonds.", "r²SCAN+rVV10": -0.71, "RPBE": -0.44, "rev-vdW-DF2": -0.59}, {"member": "4.0 per nm², or 1/4 for each (1×1) cell of the unreconstructed face", "note": "The added atoms lie on the surface, and break none of its back bonds.", "r²SCAN+rVV10": -0.72, "RPBE": -0.46, "rev-vdW-DF2": -0.61}, {"member": "5.3 per nm², or 1/3 for each (1×1) cell of the unreconstructed face", "note": "The added atoms lie on the surface, and break none of its back bonds. Its own record lists a doubt.", "r²SCAN+rVV10": -0.71, "RPBE": -0.45, "rev-vdW-DF2": -0.6}, {"member": "7.9 per nm², or 1/2 for each (1×1) cell of the unreconstructed face", "note": "The added atoms lie on the surface, and break none of its back bonds.", "r²SCAN+rVV10": -0.7, "RPBE": -0.44, "rev-vdW-DF2": -0.59}, {"member": "11.9 per nm², or 3/4 for each (1×1) cell of the unreconstructed face", "note": "The added atoms lie on the surface, and break none of its back bonds.", "r²SCAN+rVV10": -0.68, "RPBE": -0.42, "rev-vdW-DF2": -0.57}, {"member": "15.9 per nm², or 1 for each (1×1) cell of the unreconstructed face", "note": "The added atoms lie on the surface, and break none of its back bonds. Its own record lists a doubt.", "r²SCAN+rVV10": -0.66, "RPBE": -0.4, "rev-vdW-DF2": -0.55}, {"member": "23.8 per nm², or 3/2 for each (1×1) cell of the unreconstructed face", "note": "Back bonds broken in the cell: 0. Added atoms that lie beneath a neighbour: 2. A structure with no broken back bond, and no added atom beneath a neighbour, is within 0.01 eV for each added atom, which is too near to rank.", "r²SCAN+rVV10": -0.35, "RPBE": -0.11, "rev-vdW-DF2": -0.25}], "agreement": {"margin": 0.03, "all methods": {"on_each_member's_sign": {"agree": 7, "disagree": 0}, "on_each_pair's_order": {"agree": 11, "disagree": 0, "too_close_to_tell": 10}}, "RPBE against r²SCAN+rVV10": {"on_each_member's_sign": {"agree": 7, "disagree": 0}, "on_each_pair's_order": {"agree": 11, "disagree": 0, "too_close_to_tell": 10}, "mean_difference": 0.259, "mean_absolute_difference_as_percent_of_the_mean_size": 40.0, "mean_absolute_difference_in_changes_between_members_as_percent_of_their_mean_size": 7.3}, "rev-vdW-DF2 against r²SCAN+rVV10": {"on_each_member's_sign": {"agree": 7, "disagree": 0}, "on_each_pair's_order": {"agree": 11, "disagree": 0, "too_close_to_tell": 10}, "mean_difference": 0.11, "mean_absolute_difference_as_percent_of_the_mean_size": 17.0, "mean_absolute_difference_in_changes_between_members_as_percent_of_their_mean_size": 4.8}}}, {"quantity": "the change of the work function, in eV", "methods_and_checks": [{"for": ["1.3 per nm², or 1/12 for each (1×1) cell of the unreconstructed face", "4.0 per nm², or 1/4 for each (1×1) cell of the unreconstructed face", "5.3 per nm², or 1/3 for each (1×1) cell of the unreconstructed face", "7.9 per nm², or 1/2 for each (1×1) cell of the unreconstructed face", "11.9 per nm², or 3/4 for each (1×1) cell of the unreconstructed face", "15.9 per nm², or 1 for each (1×1) cell of the unreconstructed face"], "about": "r²SCAN+rVV10, on the lowest structures that a search on learned potentials and DFT's relaxations found. A mean or a change counts from the starting surface. RPBE and rev-vdW-DF2 are single points on the r²SCAN+rVV10 structures and lattice, and of those only rev-vdW-DF2 has dispersion. The cell keeps the untreated lattice, so a modified layer can be strained. Energies have no zero-point, thermal or spin–orbit terms, and none is a barrier. Against measurements, r²SCAN+rVV10 overbound atoms on metals by a mean 12% of their bonds (28% for halogens), where RPBE erred by 5%, and its shifts of levels were off by 38%. Both missed our marks."}, {"for": ["23.8 per nm², or 3/2 for each (1×1) cell of the unreconstructed face"], "about": "r²SCAN+rVV10, on the lowest structures that a search on learned potentials and DFT's relaxations found. A mean or a change counts from the starting surface. RPBE and rev-vdW-DF2 are single points on the r²SCAN+rVV10 structures and lattice, and of those only rev-vdW-DF2 has dispersion. The cell keeps the untreated lattice, so a modified layer can be strained. Energies have no zero-point, thermal or spin–orbit terms, and none is a barrier. Against measurements, r²SCAN+rVV10 overbound atoms on metals by a mean 12% of their bonds (28% for halogens), where RPBE erred by 5%, and its shifts of levels were off by 38%. Both missed our marks. A rebuilt layer's shift of levels depends on the structure that its search ended in, which all the methods share. In 76 such layers a second search moved it by a mean 22% (0.24 eV) in r²SCAN+rVV10, and by up to 2 eV, with a change of sign. It moved 78 plain overlayers' shifts by a mean 4%, and seven of those by 0.05 to 0.5 eV."}], "members": [{"member": "1.3 per nm², or 1/12 for each (1×1) cell of the unreconstructed face", "r²SCAN+rVV10": 0.02, "RPBE": 0.02, "rev-vdW-DF2": 0.02}, {"member": "4.0 per nm², or 1/4 for each (1×1) cell of the unreconstructed face", "r²SCAN+rVV10": 0.03, "RPBE": 0.04, "rev-vdW-DF2": 0.02}, {"member": "5.3 per nm², or 1/3 for each (1×1) cell of the unreconstructed face", "note": "Its own record lists a doubt.", "r²SCAN+rVV10": 0.04, "RPBE": 0.05, "rev-vdW-DF2": 0.02}, {"member": "7.9 per nm², or 1/2 for each (1×1) cell of the unreconstructed face", "r²SCAN+rVV10": 0.04, "RPBE": 0.07, "rev-vdW-DF2": 0.02}, {"member": "11.9 per nm², or 3/4 for each (1×1) cell of the unreconstructed face", "r²SCAN+rVV10": 0.04, "RPBE": 0.07, "rev-vdW-DF2": 0.0}, {"member": "15.9 per nm², or 1 for each (1×1) cell of the unreconstructed face", "note": "Its own record lists a doubt.", "r²SCAN+rVV10": 0.01, "RPBE": 0.04, "rev-vdW-DF2": -0.04}, {"member": "23.8 per nm², or 3/2 for each (1×1) cell of the unreconstructed face", "r²SCAN+rVV10": -0.32, "RPBE": -0.26, "rev-vdW-DF2": -0.37}], "agreement": {"margin": 0.03, "all methods": {"on_each_member's_sign": {"agree": 1, "disagree": 1, "too_close_to_tell": 5}, "on_each_pair's_order": {"agree": 6, "disagree": 0, "too_close_to_tell": 15}}, "RPBE against r²SCAN+rVV10": {"on_each_member's_sign": {"agree": 4, "disagree": 0, "too_close_to_tell": 3}, "on_each_pair's_order": {"agree": 6, "disagree": 0, "too_close_to_tell": 15}, "mean_difference": 0.0243, "mean_absolute_difference_as_percent_of_the_mean_size": 34.0, "mean_absolute_difference_in_changes_between_members_as_percent_of_their_mean_size": 20.7}, "rev-vdW-DF2 against r²SCAN+rVV10": {"on_each_member's_sign": {"agree": 1, "disagree": 0, "too_close_to_tell": 6}, "on_each_pair's_order": {"agree": 6, "disagree": 0, "too_close_to_tell": 15}, "mean_difference": -0.0271, "mean_absolute_difference_as_percent_of_the_mean_size": 38.0, "mean_absolute_difference_in_changes_between_members_as_percent_of_their_mean_size": 21.6}}}, {"quantity": "the energy to take off Ru(g), in eV", "methods_and_checks": ["r²SCAN+rVV10. Each value is one local removal from the lowest structure that a search found, with ligands from within 5 Å. What stays behind was only relaxed, so a value is an upper bound, and can jump by several eV between members with the atom that was within reach and how well its hole heals. All the methods share those structures, so their agreement doesn't make such a jump a trend in etching. None has been checked against a measurement. RPBE and rev-vdW-DF2 are single points on the r²SCAN+rVV10 structures and lattice, and of those only rev-vdW-DF2 has dispersion. The cell keeps the untreated lattice, so a modified layer can be strained. Energies have no zero-point, thermal or spin–orbit terms, and none is a barrier."], "members": [{"member": "1.3 per nm², or 1/12 for each (1×1) cell of the unreconstructed face", "note": "Bonds cut: 9 Ru–Ru and 1 Ru–H.", "r²SCAN+rVV10": 8.39, "RPBE": 7.42, "rev-vdW-DF2": 8.75}, {"member": "4.0 per nm², or 1/4 for each (1×1) cell of the unreconstructed face", "note": "Bonds cut: 9 Ru–Ru and 1 Ru–H.", "r²SCAN+rVV10": 8.44, "RPBE": 7.5, "rev-vdW-DF2": 8.82}, {"member": "5.3 per nm², or 1/3 for each (1×1) cell of the unreconstructed face", "note": "Bonds cut: 9 Ru–Ru and 1 Ru–H. Its own record lists a doubt.", "r²SCAN+rVV10": 8.14, "RPBE": 7.2, "rev-vdW-DF2": 8.54}, {"member": "7.9 per nm², or 1/2 for each (1×1) cell of the unreconstructed face", "note": "Bonds cut: 9 Ru–Ru and 1 Ru–H.", "r²SCAN+rVV10": 8.24, "RPBE": 7.31, "rev-vdW-DF2": 8.64}, {"member": "11.9 per nm², or 3/4 for each (1×1) cell of the unreconstructed face", "note": "Bonds cut: 9 Ru–Ru and 2 Ru–H.", "r²SCAN+rVV10": 8.39, "RPBE": 7.43, "rev-vdW-DF2": 8.77}, {"member": "15.9 per nm², or 1 for each (1×1) cell of the unreconstructed face", "note": "Bonds cut: 9 Ru–Ru and 3 Ru–H. Its own record lists a doubt.", "r²SCAN+rVV10": 8.56, "RPBE": 7.54, "rev-vdW-DF2": 8.89}], "agreement": {"margin": 0.03, "all methods": {"on_each_member's_sign": {"agree": 6, "disagree": 0}, "on_each_pair's_order": {"agree": 14, "disagree": 0, "too_close_to_tell": 1}}, "RPBE against r²SCAN+rVV10": {"on_each_member's_sign": {"agree": 6, "disagree": 0}, "on_each_pair's_order": {"agree": 14, "disagree": 0, "too_close_to_tell": 1}, "mean_difference": -0.96, "mean_absolute_difference_as_percent_of_the_mean_size": 11.5, "mean_absolute_difference_in_changes_between_members_as_percent_of_their_mean_size": 20.7}, "rev-vdW-DF2 against r²SCAN+rVV10": {"on_each_member's_sign": {"agree": 6, "disagree": 0}, "on_each_pair's_order": {"agree": 14, "disagree": 0, "too_close_to_tell": 1}, "mean_difference": 0.375, "mean_absolute_difference_as_percent_of_the_mean_size": 4.5, "mean_absolute_difference_in_changes_between_members_as_percent_of_their_mean_size": 17.4}}}]}